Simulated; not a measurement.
{"formula": "Ca4NiCu", "space_group": "C2/c", "property": "electric field gradients and quadrupole couplings", "method": {"name": "r²SCAN", "program": "our DFT code", "known_error": "In our tests on 74 crystals, none a known magnet or with a U, 83 quadrupole couplings lay typically 10% from the measured ones, but small ones can be far off, and in four salts with nearly degenerate d orbitals Fe's Mössbauer splittings were mostly 1.6 to 3 times too large."}, "notes": ["The gradients are for atoms at rest. Vzz is the tensor's principal value of largest size. A coupling is the size of eQVzz/h, for the isotope's tabulated quadrupole moment Q (Stone, IAEA, INDC(NDS)-0833, 2021). A site's number counts its element's sites in the structure's order.", "The gradient at Ni is less sure than the known error says. In our repeats of gradients over 0.3 × 10²¹ V/m² that passed our other checks, our DFT code's and VASP's sizes differed by over a quarter at 17 of 48 sites of Ni and 12 of 44 of Ir, against 4% of all others.", "The gradients are those of the magnetic state, whose order, uneven filling of the orbitals or slight distortion can give a site a gradient or an asymmetry that the structure's symmetry forbids. Where it makes a site's atoms differ, the largest is given. An NQR line leaves out the hyperfine field of that order, which would split it."], "caution": "Some of these results are doubtful; see the notes after them.", "structure": {"cell": {"a": 9.266, "b": 13.597, "c": 6.505, "beta": 124.34}, "sites": [["Ca", "8f", 0.1256, 0.1772, 0.0984], ["Ca", "8f", 0.204, 0.4408, 0.2687], ["Ni", "4e", 0, 0.0017, 0.25], ["Cu", "4e", 0, 0.6349, 0.25]], "relaxed_in": "r²SCAN", "starting_structure": "a guess, made by putting other elements into a known structure and scaling its cell"}, "values": {"sites": {"Ca1": {"Vzz_1e21_V_per_m2": -1.08, "asymmetry": 0.54, "isotope": "43Ca", "quadrupole_coupling_size_MHz": 1.07, "highest_NQR_line_MHz": 0.223}, "Ca2": {"Vzz_1e21_V_per_m2": 1.98, "asymmetry": 0.88, "isotope": "43Ca", "quadrupole_coupling_size_MHz": 1.96, "highest_NQR_line_MHz": 0.385}, "Ni": {"Vzz_1e21_V_per_m2": 1.72, "asymmetry": 0.09, "isotope": "61Ni", "quadrupole_coupling_size_MHz": 6.72, "highest_NQR_line_MHz": 3.36}, "Cu": {"Vzz_1e21_V_per_m2": 1.74, "asymmetry": 0.1, "Vzz_axis": "at 28° to its shortest bond (to Ca)", "isotope": "63Cu", "quadrupole_coupling_size_MHz": 9.28, "highest_NQR_line_MHz": 4.65}}}, "ground_state": {"method": "r²SCAN", "program": "our DFT code", "energy_above_hull_meV_per_atom": 83, "magnetic_order": "antiferromagnetic", "kind_of_order_is_decided_in_this_method": false}, "notes_on_the_results": {"notes": ["By Löwdin's projections, Cu's d orbitals hold 9.79 electrons, and dxy + dx²−y² − (dxz + dyz)/2 − dz² is +0.01, with z along the axis of Vzz. These counts move charge from anions to cations, so they compare only between sites with like neighbours, and to about 0.03 electron. A positive imbalance makes Vzz more positive, but uneven p orbitals, which aren't counted, often outweigh it.", "At Ca1, Ca2 and Ni, a coarser mesh of k-points may change the gradient by up to a quarter, or by 0.04 × 10²¹ V/m² where it is small.", "Where the asymmetry is near 1, Vzz's sign and axis say little.", "The remaining notes are on the crystal's structure and ground state.", "The magnetic order is undecided, since the lowest states are too close to rank with confidence. DFT often gives a metal weak moments that the real one lacks, so this one's may not be real."]}, "run_times": {"this_property": ["Our DFT code, r²SCAN single point with electric field gradients, 2 runs (24 atoms, spin-polarised): 3.6 min (140 k-points) and 8.8 min (288 k-points) on 16 vCPUs (AMD EPYC).", "Our DFT code, r²SCAN single point (24 atoms, 144 k-points, spin-polarised): 4.0 min on 16 vCPUs (AMD EPYC).", "Together these used 4.4 vCPU-hours."]}}